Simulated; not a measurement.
{"formula": "Cu2NpRuO8", "space_group": "Cmmm", "property": "Bader charges", "method": {"name": "r²SCAN+U (U = 3 eV on Cu), with Bader's analysis of the density", "program": "our DFT code", "known_error": "In our tests on over 100 crystals, our DFT code's and VASP's mean charges of an element differed by 0.01 e in the median, and by about 0.3 e at most, in perchlorates, where our DFT code's match a calculation with all the electrons."}, "notes": ["Sites are numbered by element in the order of the structure's list, and are given only where an element's atoms differ by 0.05 e or more.", "A Bader charge is not an oxidation state: in a salt it's usually smaller, and in an alloy it also counts how the atoms share the space.", "Our own script averages the atoms' charges, and gives any maximum of the density on a bond between two like atoms of a non-metal or metalloid to those atoms.", "The values leave out spin–orbit coupling.", "The remaining notes are on the crystal's structure and ground state.", "A partly filled 5f shell has several states in r²SCAN, and a calculation can end in one that is up to 0.1 eV per atom above the lowest, with another gap and another ranking of the magnetic orders.", "The ground state's moments on neptunium are the spins alone, without the orbital moments that spin–orbit coupling brings. The real moments on neptunium, and their order, may be quite different, or they may vanish.", "r²SCAN puts the filled 5f levels of neptunium too high and the empty ones too low, so the real gap may be much wider than r²SCAN's, as it was by 1.5 to 2 eV in our tests of three dioxides.", "r²SCAN+U can choose the wrong magnetic order, or give one to a crystal that really has none.", "Where Cu is beyond divalent, the gap and the moments can be false: r²SCAN with a U gave both to LaCuO₃, whose films are paramagnetic metals (Wang et al., arXiv:2504.07369, 2025)."], "caution": "The crystal's structure or ground state is in some doubt; see the notes after the results.", "values": {"mean_charges_e": {"Cu": 1.33, "Np": 2.83, "Ru": 2.2, "O": -0.96}, "charges_of_unlike_sites_e": {"O1": -0.99, "O2": -0.83, "O3": -1.01}, "mean_basin_volumes_Å3": {"Cu": 8.6, "Np": 14.0, "Ru": 9.6, "O": 11.7}}, "structure": {"cell": {"a": 6.487, "b": 6.441, "c": 6.417}, "sites": [["Cu", "4k", 0, 0, 0.2652], ["Np", "2b", 0.5, 0, 0], ["Ru", "2c", 0.5, 0, 0.5], ["O", "4g", 0.2062, 0, 0], ["O", "4h", 0.2259, 0, 0.5], ["O", "8n", 0, 0.295, 0.2665]], "relaxed_in": "r²SCAN+U (U = 3 eV on Cu)", "starting_structure": "a calculated one from the Alexandria database"}, "ground_state": {"method": "r²SCAN+U", "program": "our DFT code", "energy_above_hull_meV_per_atom": 32, "magnetic_order": "ferrimagnetic", "kind_of_order_is_decided_in_this_method": false}, "notes_on_the_results": {"notes": ["The remaining notes are on the crystal's structure and ground state.", "The magnetic order is undecided, since most of the net moment is that of Np spins, alone or in chains or layers, on which the other spins' couplings largely cancel, and no order was obtained that differs only in that these alternate."]}, "run_times": {"this_property": ["Our DFT code, r²SCAN+U single point with Bader charges (12 atoms, 784 k-points, spin-polarised): 99 s on 16 vCPUs (Intel Xeon)."]}}